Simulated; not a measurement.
{"formula": "Hf2Au2Zn15", "space_group": "R-3m", "property": "optical response and colour of a metal", "method": {"name": "r²SCAN", "program": "dft", "known_error": "In our tests on 21 metals, its reflectance near 633 nm missed the measured one by 4 percentage points in the median, but by 19 to 28 in copper, TiN and AuAl₂, and in an earlier test by 38 in VN."}, "notes": ["The spectrum is that of independent particles, without local fields or spin–orbit coupling. The free electrons' damping isn't calculated, but taken as 0.1 eV. The transitions between bands are smeared by 0.1 eV, and their lifetimes, which would smooth peaks and dips, are left out.", "A reflectance is a flat surface's at normal incidence, and the colour is that of its mirror reflection in daylight. They and ε are means over polarisations. The film is free-standing and has that mean ε, and the sunlight is AM1.5G. The sphere is far smaller than the wavelength, and a value for a range is a mean over photon energy. The dip is the lowest clear local minimum from 390 to 750 nm, and its place is only rough.", "The lowest plasmon is taken as the first energy at which ε₁ rises through zero with an ε₂ under 2, or under 5 if that zero is sharp. The strongest peak of energy loss can lie far higher. Over 8 eV ε₁ often grazes zero, so the plasmon can be many eV wide, and another zero could have counted. Its energy hasn't been tested against measurement."], "values": {"unscreened_plasma_energy_of_free_electrons_eV": 4.1, "polarisation_of_plasmon_and_onset": "none, as they are those of the mean ε", "lowest_plasmon_eV": 13.03, "interband_onset_eV": null, "reflectance_percent": {"450 nm": 55, "550 nm": 52, "633 nm": 56, "650 nm": 56}, "permittivity_at_633_nm": {"ε1": 0.93, "ε2": 23}, "dip_in_reflectance": {"wavelength_nm": 560, "reflectance_percent": 52}, "interband_ε2": {"0.5 eV": 91, "0.75 eV": 63, "1 eV": 38, "1.25 eV": 28, "1.5 eV": 24, "2 eV": 23, "3 eV": 23, "5 eV": 6.8}, "colour_CIELAB": {"L*": 78, "a*": 2, "b*": -1, "C*": 2}, "sunlight_absorbed_by_an_opaque_piece_percent": 39, "daylight_through_a_10_nm_film_percent": 20, "width_of_hyperbolic_range_eV": 0.0, "absorption_of_a_small_sphere_in_water_um2_per_um3": {"400 to 700 nm": 11, "700 to 1350 nm": 5.1}, "mean_interband_ε2_from_800_to_2500_nm": 45}, "structure": {"cell": {"a": 8.759, "c": 12.829}, "sites": [["Hf", "6c", 0, 0, 0.342], ["Au", "6c", 0, 0, 0.1126], ["Zn", "9d", 0.5, 0, 0.5], ["Zn", "18f", 0.3033, 0, 0], ["Zn", "18h", 0.1591, 0.8409, 0.485]], "relaxed_in": "r²SCAN", "starting_structure": "a calculated one from the Alexandria database"}, "ground_state": {"method": "r²SCAN", "program": "dft", "energy_above_hull_meV_per_atom": 22, "magnetic_order": "none"}, "notes_on_the_results": {"notes": ["The mean ε₁ first rises through zero at 1.62 eV, but with an ε₂ of 23 that is too damped to count as a plasmon. The lowest zero that is sharp, or has little loss, is the plasmon at 13.03 eV.", "The mean ε₂ of the transitions between bands is already over 1 at 0.3 eV, the lowest energy that is looked at, so no onset is given. A clear window, in which it stays under 1 just above the plasmon, is looked for only where the plasmon lies under 5 eV.", "At 633 nm, by axis, ε is 1.8 + 24i across c and −0.75 + 23i along c.", "The absorption of a small sphere of it in water has no strong, clear peak between 0.5 and 5 eV, but rises to 57 μm² per μm³ by 5 eV. The sphere's plasmon needs ε₁ near −3.5 and a small ε₂.", "From 1.52 eV to 1.79 eV, ε₁ is negative for one polarisation and positive for another, and that is the widest of several such stretches. But to count as hyperbolic it has to be larger in size than ε₂ in both, and no such range is 0.05 eV wide. Within that stretch it comes nearest at 1.68 eV, where ε is 3.0 + 24i across c and −2.8 + 22i along c."]}, "run_times": {"this_property": ["r²SCAN single point with independent-particle optics (19 atoms, 200 k-points, 233 bands, k·p interpolation between the k-points): 2.4 min on 4 vCPUs (Intel Xeon)."]}}